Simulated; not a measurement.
{"material": "amorphous Si₀.₅Ti₀.₅O₁.₂₂N₀.₅₂ on InGaP₂", "family": "amorphous insulators on silicon, germanium and other cubic channels", "design": {"channel": "InGaP2", "host": "Ti", "guest": "Si", "share": 0.5, "nitrogen": 0.3}, "what": "one cell of amorphous Si₀.₅Ti₀.₅O₁.₂₂N₀.₅₂", "formula": "Ti21N22O51Si21", "method": "Quenched from the melt with the learned potential PET-MAD, which also gave the vibrations, and relaxed with its cell in r²SCAN (our DFT code). The gap with vibrations is from one snapshot, so its difference from the gap at rest is noisy. A gap is at Γ. It passes over one filled level for every 20 anions, and up to as many empty ones that are spread over fewer than ten atoms. The optical permittivity is from r²SCAN in VASP.", "check_against_measurements": {"summary": "This method failed its check, against internal photoemission from one group on 12 channels and photoemission from seven groups on silicon. Between channels, a change in the insulator's conduction edge over the channel's valence edge was 0.68 eV off (root mean square), where 0.5 was allowed and predicting no change gives 0.70. A change of insulator was 0.69 eV off for electrons, against 0.64, and 0.87 for holes, against 0.92. Without silica, both were about twice as far off as predicting no change. Against internal photoemission, the conduction edges of insulators other than silica lay 0.5 eV too low on silicon, on average, and 0.5 eV too high on germanium. Barriers for holes were 0.7 eV too high on average, and Al₂O₃'s and HfO₂'s on silicon 0.9 to 2.3 eV too high. Nine of the alloy channels weren't compared, SiGe among them. The channel's gap, which the barrier for electrons subtracts, is unchecked, as are the density, the permittivity and the bonds.", "properties": {}}, "caveats": ["By our own rule, a cell is partly crystallised if its cations' strongest Bragg peak is over half a perfect crystal's. Glassy ones have 0.15 to 0.4 of it, and some lie between.", "The hybrid's gaps of these glasses can miss those of real films by about 2 eV either way. Silica's is 9.9 eV against a measured 8.9 (Afanas'ev and Stesmans, 2000)."], "quench_ps": 13.8, "partly_crystallised": false, "density_g_cm3": 2.979, "optical_permittivity_zz": 4.011, "gap_ev": {"r2scan": 2.859, "hse06": 3.912, "dielectric_dependent_pbe0": 4.668, "dielectric_dependent_pbe0_with_vibrations": 4.557}, "cations": {"Si": {"anions_around": 3.952, "median_bond_angstrom": 1.656}, "Ti": {"anions_around": 5.19, "median_bond_angstrom": 1.947}}, "largest_force_left_ev_angstrom": 0.029, "structure_from_learned_potential": {"lattice_angstrom": [[11.531, 0.0, 0.0], [0.0, 11.531, 0.0], [0.0, 0.0, 11.531]], "sites_fractional": [["O", 0.7208, 0.5014, 0.4394], ["O", 0.0951, 0.0212, 0.852], ["O", 0.9787, 0.2464, 0.9875], ["N", 0.339, 0.7104, 0.2408], ["Si", 0.2272, 0.3933, 0.5177], ["O", 0.3708, 0.3404, 0.0188], ["O", 0.3303, 0.1107, 0.9019], ["Si", 0.9895, 0.682, 0.3975], ["Ti", 0.7994, 0.2098, 0.4487], ["Si", 0.3908, 0.5798, 0.8622], ["N", 0.4163, 0.1729, 0.1955], ["Si", 0.5536, 0.9495, 0.9783], ["Ti", 0.4111, 0.1904, 0.0205], ["O", 0.5576, 0.7286, 0.2736], ["Si", 0.0212, 0.3022, 0.637], ["O", 0.2088, 0.6202, 0.5842], ["Si", 0.3792, 0.0691, 0.2944], ["Ti", 0.7523, 0.5729, 0.0687], ["Si", 0.0291, 0.3335, 0.8897], ["Si", 0.9624, 0.6553, 0.8382], ["O", 0.578, 0.8407, 0.6461], ["N", 0.9646, 0.9309, 0.6287], ["O", 0.6594, 0.1225, 0.4041], ["O", 0.9189, 0.7633, 0.757], ["Ti", 0.2622, 0.1295, 0.5298], ["Ti", 0.1391, 0.5779, 0.9756], ["O", 0.6669, 0.49, 0.9283], ["N", 0.5241, 0.9826, 0.834], ["O", 0.4855, 0.5106, 0.2814], ["N", 0.5929, 0.3041, 0.1018], ["O", 0.3123, 0.1222, 0.6877], ["Si", 0.0793, 0.5708, 0.6163], ["O", 0.8303, 0.9335, 0.2139], ["Ti", 0.4809, 0.6262, 0.1765], ["Ti", 0.9377, 0.0953, 0.9833], ["O", 0.249, 0.0286, 0.2504], ["Ti", 0.5496, 0.1832, 0.4906], ["Ti", 0.4166, 0.767, 0.6383], ["N", 0.913, 0.2228, 0.5688], ["O", 0.1725, 0.6031, 0.1263], ["O", 0.6115, 0.6427, 0.5717], ["N", 0.9158, 0.9156, 0.9535], ["O", 0.7883, 0.7809, 0.5797], ["N", 0.0872, 0.425, 0.5711], ["Si", 0.194, 0.7097, 0.2133], ["O", 0.1514, 0.835, 0.1482], ["O", 0.2527, 0.5614, 0.8697], ["O", 0.7314, 0.2603, 0.8437], ["N", 0.2277, 0.8419, 0.9032], ["N", 0.519, 0.3094, 0.3647], ["O", 0.8383, 0.3335, 0.3564], ["Ti", 0.191, 0.1327, 0.8057], ["Ti", 0.4578, 0.138, 0.7713], ["O", 0.7755, 0.4897, 0.2023], ["O", 0.8497, 0.5769, 0.8789], ["Ti", 0.3736, 0.8537, 0.8581], ["N", 0.5178, 0.2375, 0.8925], ["O", 0.0412, 0.9698, 0.2947], ["N", 0.9923, 0.6736, 0.5477], ["O", 0.1457, 0.0309, 0.4919], ["Si", 0.6086, 0.9645, 0.7166], ["Si", 0.6772, 0.7367, 0.6485], ["O", 0.8346, 0.7079, 0.0868], ["Si", 0.649, 0.5052, 0.5605], ["O", 0.3034, 0.388, 0.6372], ["O", 0.5653, 0.0715, 0.6388], ["N", 0.3969, 0.1085, 0.439], ["O", 0.0395, 0.5761, 0.7499], ["N", 0.4584, 0.4605, 0.7983], ["N", 0.5103, 0.4537, 0.5431], ["O", 0.4386, 0.5614, 0.9985], ["O", 0.214, 0.265, 0.4629], ["O", 0.0822, 0.0261, 0.077], ["Si", 0.8148, 0.4733, 0.3371], ["Ti", 0.0034, 0.0646, 0.551], ["Si", 0.9102, 0.9366, 0.3279], ["Ti", 0.8112, 0.8619, 0.0701], ["N", 0.4194, 0.7042, 0.7909], ["O", 0.5593, 0.0772, 0.0391], ["Si", 0.4532, 0.4386, 0.4022], ["Ti", 0.8956, 0.9557, 0.7904], ["O", 0.4447, 0.8686, 0.0088], ["Si", 0.441, 0.397, 0.6649], ["O", 0.7419, 0.9443, 0.7471], ["Si", 0.7253, 0.5463, 0.8109], ["O", 0.1553, 0.2762, 0.8561], ["N", 0.0436, 0.7057, 0.946], ["O", 0.917, 0.8047, 0.3804], ["Si", 0.5193, 0.2696, 0.2245], ["Ti", 0.5045, 0.4036, 0.9506], ["O", 0.7932, 0.1167, 0.041], ["Si", 0.1353, 0.973, 0.1953], ["O", 0.6976, 0.265, 0.561], ["N", 0.3841, 0.7452, 0.4757], ["O", 0.8938, 0.1039, 0.8246], ["O", 0.4566, 0.9531, 0.2805], ["O", 0.3522, 0.8906, 0.6893], ["O", 0.0454, 0.4537, 0.9593], ["O", 0.9214, 0.5663, 0.352], ["Ti", 0.4391, 0.8054, 0.3312], ["O", 0.6723, 0.8817, 0.0039], ["O", 0.105, 0.1825, 0.6539], ["O", 0.4873, 0.2629, 0.661], ["Ti", 0.0957, 0.8712, 0.9715], ["Ti", 0.7916, 0.3016, 0.7095], ["Si", 0.9252, 0.7879, 0.6147], ["N", 0.9509, 0.3412, 0.7619], ["N", 0.1283, 0.69, 0.3448], ["O", 0.8855, 0.0429, 0.4231], ["Ti", 0.6633, 0.2018, 0.9907], ["O", 0.6879, 0.6805, 0.7767], ["N", 0.7247, 0.4648, 0.6866], ["N", 0.3066, 0.4741, 0.4195], ["O", 0.6199, 0.6337, 0.0941], ["Ti", 0.2685, 0.6394, 0.4347]]}, "structure_after_r2scan": {"lattice_angstrom": [[11.899, -0.073, 0.026], [-0.073, 11.394, 0.113], [0.026, 0.113, 11.182]], "sites_fractional": [["O", 0.7198, 0.491, 0.4262], ["O", 0.1233, 0.9868, 0.8392], ["O", 0.9608, 0.255, 0.0052], ["N", 0.3324, 0.7112, 0.2477], ["Si", 0.2288, 0.3963, 0.522], ["O", 0.3782, 0.3411, 0.0216], ["O", 0.3315, 0.1014, 0.907], ["Si", 0.9909, 0.6787, 0.3957], ["Ti", 0.8028, 0.2032, 0.4512], ["Si", 0.3902, 0.5781, 0.8572], ["N", 0.4152, 0.1795, 0.1966], ["Si", 0.552, 0.9446, 0.9827], ["Ti", 0.4118, 0.1872, 0.0192], ["O", 0.5495, 0.7384, 0.2589], ["Si", 0.0227, 0.3015, 0.6431], ["O", 0.2021, 0.6263, 0.5864], ["Si", 0.3708, 0.073, 0.2933], ["Ti", 0.7517, 0.5668, 0.0636], ["Si", 0.026, 0.3332, 0.903], ["Si", 0.9542, 0.6548, 0.8428], ["O", 0.5856, 0.8453, 0.6434], ["N", 0.9678, 0.9308, 0.6327], ["O", 0.6568, 0.128, 0.397], ["O", 0.9068, 0.7618, 0.7592], ["Ti", 0.262, 0.1303, 0.5295], ["Ti", 0.1463, 0.5918, 0.963], ["O", 0.6647, 0.4861, 0.9241], ["N", 0.5272, 0.9831, 0.8355], ["O", 0.4778, 0.5124, 0.2722], ["N", 0.596, 0.3035, 0.101], ["O", 0.3108, 0.1323, 0.6903], ["Si", 0.0785, 0.5723, 0.6205], ["O", 0.8292, 0.9367, 0.2145], ["Ti", 0.4776, 0.6307, 0.1643], ["Ti", 0.9294, 0.0975, 0.9966], ["O", 0.2418, 0.0401, 0.2487], ["Ti", 0.5493, 0.1818, 0.4876], ["Ti", 0.4218, 0.7858, 0.6397], ["N", 0.9189, 0.2221, 0.5703], ["O", 0.177, 0.6079, 0.1191], ["O", 0.627, 0.6483, 0.5502], ["N", 0.913, 0.9166, 0.9595], ["O", 0.7913, 0.7932, 0.5745], ["N", 0.0929, 0.4257, 0.5777], ["Si", 0.1932, 0.7119, 0.2127], ["O", 0.1489, 0.8414, 0.1528], ["O", 0.2574, 0.5528, 0.8576], ["O", 0.7328, 0.2507, 0.8409], ["N", 0.2347, 0.7926, 0.9333], ["N", 0.5141, 0.3135, 0.368], ["O", 0.8468, 0.3268, 0.3561], ["Ti", 0.1917, 0.1251, 0.8106], ["Ti", 0.4574, 0.1367, 0.7667], ["O", 0.787, 0.4762, 0.192], ["O", 0.845, 0.5708, 0.8791], ["Ti", 0.3631, 0.8489, 0.8693], ["N", 0.5165, 0.2368, 0.8881], ["O", 0.035, 0.9852, 0.2906], ["N", 0.9876, 0.6707, 0.5503], ["O", 0.1463, 0.0312, 0.4951], ["Si", 0.6131, 0.9693, 0.718], ["Si", 0.6809, 0.7403, 0.6375], ["O", 0.8271, 0.7055, 0.0859], ["Si", 0.6512, 0.5066, 0.5502], ["O", 0.3085, 0.3888, 0.6404], ["O", 0.5617, 0.0719, 0.6346], ["N", 0.3942, 0.1061, 0.4415], ["O", 0.0399, 0.5818, 0.7585], ["N", 0.463, 0.4631, 0.7957], ["N", 0.5116, 0.465, 0.5398], ["O", 0.4373, 0.566, 0.9971], ["O", 0.2157, 0.2681, 0.4633], ["O", 0.0828, 0.0317, 0.067], ["Si", 0.8208, 0.4664, 0.3319], ["Ti", 0.0076, 0.0665, 0.5521], ["Si", 0.9111, 0.9393, 0.3275], ["Ti", 0.8047, 0.8608, 0.0715], ["N", 0.4196, 0.71, 0.79], ["O", 0.5547, 0.0731, 0.0461], ["Si", 0.4491, 0.4441, 0.4005], ["Ti", 0.8924, 0.9561, 0.7947], ["O", 0.4463, 0.8599, 0.0152], ["Si", 0.4434, 0.3998, 0.661], ["O", 0.744, 0.9663, 0.7467], ["Si", 0.7243, 0.5448, 0.805], ["O", 0.1416, 0.257, 0.8781], ["N", 0.0322, 0.7103, 0.95], ["O", 0.9243, 0.8044, 0.3766], ["Si", 0.5189, 0.2728, 0.2253], ["Ti", 0.5076, 0.4029, 0.9515], ["O", 0.7831, 0.1094, 0.0404], ["Si", 0.1317, 0.9817, 0.1925], ["O", 0.7056, 0.2567, 0.5658], ["N", 0.3849, 0.7487, 0.4809], ["O", 0.9216, 0.1047, 0.8303], ["O", 0.4416, 0.9562, 0.2708], ["O", 0.3476, 0.9005, 0.7004], ["O", 0.0581, 0.458, 0.9611], ["O", 0.9215, 0.5634, 0.3497], ["Ti", 0.4344, 0.8077, 0.327], ["O", 0.6681, 0.8777, 0.0041], ["O", 0.104, 0.1817, 0.6614], ["O", 0.4881, 0.2644, 0.6518], ["Ti", 0.1042, 0.8636, 0.9648], ["Ti", 0.7961, 0.302, 0.708], ["Si", 0.9233, 0.7888, 0.6132], ["N", 0.9523, 0.3414, 0.7687], ["N", 0.1265, 0.6862, 0.3457], ["O", 0.8828, 0.0404, 0.4275], ["Ti", 0.6597, 0.1963, 0.9917], ["O", 0.6872, 0.6798, 0.7698], ["N", 0.7263, 0.4646, 0.6787], ["N", 0.308, 0.4804, 0.4221], ["O", 0.6209, 0.6147, 0.1015], ["Ti", 0.2679, 0.6445, 0.4372]]}, "run_times": ["r²SCAN and HSE06 on the channel's crystal in our DFT code (8 atoms): 85 s on 16 vCPUs (Intel Xeon).", "melt, quench and vibrations of the glass with PET-MAD, 6 runs (115 atoms): 1,496 to 3,101 s each on 4 vCPUs (AMD EPYC).", "r²SCAN relaxation of the glass in our DFT code, 6 runs (115 atoms): 349 to 1,073 s each on 16 vCPUs (Intel Xeon).", "levels of the glass in our DFT code, once with HSE06 and twice with dielectric-dependent PBE0, 6 runs (115 atoms): 582 to 804 s each on 16 vCPUs (Intel Xeon).", "melt and quench of the insulator on the channel with PET-MAD, 10 runs (241 atoms): 625 to 1,534 s each on 16 vCPUs (AMD EPYC, Intel Xeon).", "r²SCAN relaxation of the stack in our DFT code, 10 runs (241 atoms): 265 to 491 s each on 16 vCPUs (Intel Xeon)."]}